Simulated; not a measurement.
{"formula": "Ga4GeSb2Se", "space_group": "I-42m", "property": "electric field gradients and quadrupole couplings", "method": {"name": "r²SCAN+rVV10", "program": "dft", "known_error": "In our tests on 74 crystals, 83 quadrupole couplings of various elements lay typically 10% from the measured ones, and within 25% four times in five, though small ones can be far off."}, "notes": ["The gradients are for atoms at rest. Vzz is the tensor's principal value of largest size. A coupling is the size of eQVzz/h, for the isotope's tabulated quadrupole moment Q (Stone, IAEA, INDC(NDS)-0833, 2021).", "Spin–orbit coupling is left out, which can move the gradients at and beside Sb. In our tests it moved some heavy elements' by next to nothing, and Bi's in Bi₂Se₃ by over half.", "The remaining notes are on the crystal's structure and ground state.", "The ground state's two gaps alone don't show whether spin–orbit coupling has inverted the bands.", "With spin–orbit coupling a gap in r²SCAN+rVV10 is usually too narrow, unless the bands are inverted, so it needn't be nearer the real one than the gap without."], "caution": "The crystal's structure or ground state is in some doubt; see the notes after the results.", "structure": {"cell": {"a": 5.921, "c": 11.854}, "sites": [["Ga", "8i", 0.2395, 0.2395, 0.1182], ["Ge", "2a", 0, 0, 0], ["Sb", "4d", 0, 0.5, 0.25], ["Se", "2b", 0, 0, 0.5]], "relaxed_in": "r²SCAN+rVV10", "starting_structure": "a calculated one from the Alexandria database"}, "values": {"sites": {"Ga": {"Vzz_1e21_V_per_m2": 10.1, "asymmetry": 0.52, "isotope": "69Ga", "quadrupole_coupling_size_MHz": 41.7, "highest_NQR_line_MHz": 21.8}, "Ge": {"Vzz_1e21_V_per_m2": -1.47, "asymmetry": 0.0, "isotope": "73Ge", "quadrupole_coupling_size_MHz": 6.96, "highest_NQR_line_MHz": 1.16}, "Sb": {"Vzz_1e21_V_per_m2": 3.3, "asymmetry": 0.0, "Vzz_axis": "along c", "isotope": "121Sb", "quadrupole_coupling_size_MHz": 43.3, "highest_NQR_line_MHz": 13.0}, "Se": {"Vzz_1e21_V_per_m2": -3.12, "asymmetry": 0.0}}}, "ground_state": {"method": "r²SCAN+rVV10", "program": "dft", "energy_above_hull_meV_per_atom": 27, "magnetic_order": "none"}, "notes_on_the_results": {"notes": ["By Löwdin's projections, Sb's p orbital along the axis of Vzz holds 1.12 electrons, and the two across it 1.14 each on average. These counts move charge from anions to cations, so they compare only between sites with like neighbours, and to about 0.03 electron. In our tests an imbalance of under 0.2 electron followed the gradient poorly.", "The remaining notes are on the crystal's structure and ground state.", "In r²SCAN+rVV10, a gap as narrow as this crystal's is often half the real one, or less."]}, "run_times": {"this_property": ["r²SCAN+rVV10 single point with electric field gradients (8 atoms, 200 k-points): 18 s on 4 vCPUs (AMD EPYC).", "r²SCAN+rVV10 single point (8 atoms, 200 k-points): 21 s on 4 vCPUs (AMD EPYC).", "Together these used 2.6 vCPU-minutes."]}}